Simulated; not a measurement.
{"formula": "Y6Rh2C", "space_group": "P2_1/c", "property": "relaxed structure and formation energy", "method": {"name": "r²SCAN", "program": "dft", "known_error": "On alloys and other crystals with few anions or none in our tests, it missed measured formation enthalpies by 0.05 eV per atom and volumes by 1.5% on average. Its competing phases and elements may have used any of our builds. Put on one zero, their energies agreed within 0.13 meV per atom in nine of ten, but about one magnetic run in fifty ended in another state."}, "notes": ["A learned potential took the relaxation's first steps, and DFT finished it. No distortion of lower symmetry was looked for, except any that an order of spins or orbitals brings, so the crystal may be unstable against one.", "The hull is built from a list of measured and predicted phases of these elements, in the same method. Most of those were relaxed by a learned potential and then loosely by DFT, which in a few left the potential's cell as it was.", "In our tests the cohesive energies of 22 transition metals missed by 0.4 eV per atom on average, and a compound carries its elements' errors in proportion.", "The states at the Fermi level are averaged over about 0.1 eV.", "A label such as Y1 counts that element's sites, in the structure's order.", "The formation energy is relative to hcp Y (ferromagnetic in r²SCAN, unlike the real metal; the moments lower that metal by about 40 meV per Y atom), fcc Rh and graphite.", "Our list of phases has no other structure of this formula, so none was compared."], "structure": {"cell": {"a": 6.552, "b": 7.068, "c": 11.397, "beta": 124.01}, "sites": [["Y", "4e", 0.1258, 0.0457, 0.2435], ["Y", "4e", 0.2347, 0.6969, 0.0629], ["Y", "4e", 0.368, 0.1727, 0.0588], ["Rh", "4e", 0.2883, 0.0913, 0.7552], ["C", "2a", 0, 0, 0]], "relaxed_in": "r²SCAN", "before_relaxation": {"source": "a calculated one from the Alexandria database", "space_group": "P2_1/c", "cell": {"a": 6.55, "b": 7.126, "c": 11.392, "beta": 123.85}, "sites": [["Y", "4e", 0.1252, 0.042, 0.244], ["Y", "4e", 0.2331, 0.6971, 0.0617], ["Y", "4e", 0.3675, 0.1731, 0.0581], ["Rh", "4e", 0.2897, 0.094, 0.7545], ["C", "2a", 0, 0, 0]]}}, "values": {"formation_energy_eV_per_atom": -0.561, "energy_above_hull_meV_per_atom": 23, "cohesive_energy_eV_per_atom": 5.36, "band_gap_eV": 0.0, "states_at_fermi_level_per_eV_per_atom": 0.65, "unenhanced_sommerfeld_coefficient_mJ_per_K2_per_mol_of_atoms": 1.53, "density_g_per_cm3": 5.7, "volume_Å3_per_atom": 24.31, "magnetic_order": "none", "dimensions_of_bonding": 3, "is_polar": false, "nearest_neighbours_Å": {"Y–C": 2.43, "Y–Rh": 2.75}, "neighbours": {"Y1": "1 C at 2.43 Å, 2 Rh at 2.75 and 2.89 Å and 7 Y at 3.39 to 3.71 Å", "Y2": "1 C at 2.50 Å, 3 Rh (1 at 2.87, 1 at 3.01 and 1 at 3.40 Å) and 10 Y at 3.44 to 3.81 Å", "Y3": "1 C at 2.44 Å, 3 Rh (1 at 2.78, 1 at 3.06 and 1 at 3.25 Å) and 8 Y at 3.39 to 3.69 Å", "Rh": "8 Y at 2.75 to 3.40 Å", "C": "6 Y (2 at 2.43, 2 at 2.44 and 2 at 2.50 Å) [CY₆ octahedron]"}, "lowest_mixture_of_other_formulas": [{"formula": "Y5Rh3", "space_group": "P4/ncc", "share_of_atoms": 0.356, "formation_energy_eV_per_atom": -0.737, "structure_is_by_analogy": true}, {"formula": "Y2C", "space_group": "R-3m", "share_of_atoms": 0.333, "formation_energy_eV_per_atom": -0.418, "structure_is_from": "the Materials Project"}, {"formula": "Y5Rh2", "space_group": "C2/c", "share_of_atoms": 0.311, "formation_energy_eV_per_atom": -0.586, "structure_is_by_analogy": true}], "energy_above_that_mixture_meV_per_atom": 23}, "notes_on_the_results": {"notes": ["The relaxed crystal is itself among the listed phases, one from Alexandria.", "No lower state came from starting with parallel or opposed spins."]}, "run_times": {"relaxation_and_ground_state": ["The learned potential PET-MAD, first guess at the structure, which DFT may not use (18 atoms): 13 s on 4 vCPUs (Intel Xeon).", "r²SCAN single point (18 atoms, 24 k-points, spin-polarised): 54 s on 4 vCPUs (AMD EPYC).", "r²SCAN single point, 12 runs (18 atoms): from 7 s (72 k-points, light settings) to 40 s (72 k-points, spin-polarised, light settings) on 16 vCPUs (AMD EPYC), summing to 4.7 min.", "r²SCAN relaxation (18 atoms, 96 k-points, 7 steps): 29 s on 16 vCPUs (AMD EPYC).", "r²SCAN single point with band energies (18 atoms, 96 k-points, bands at 164 k-points): 30 s on 16 vCPUs (AMD EPYC).", "Together these used 96 vCPU-minutes."]}}